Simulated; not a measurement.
{"formula": "MnPt2", "space_group": "I4_1/amd", "property": "plasma frequency and Fermi velocity", "method": {"name": "r²SCAN", "program": "The DFT code and BoltzTraP2 26.3.1", "known_error": "In our tests on 28 metals, its plasma frequencies missed the measured ones by 13% in the median and were mostly too high, most of all in the magnets Fe and FeSn, at 1.7 and 2.6 times the measured."}, "notes": ["BoltzTraP2 interpolated the bands from 1872 irreducible k-points. The sums over the Fermi surface are at 300 K, without spin–orbit coupling. The plasma frequency is Drude's, unscreened. All electrons are taken to have one mean free path λ, which isn't calculated. Correlations that make electrons heavier are left out.", "These are the figures of the magnetic order that is given, and can change much with that order.", "The remaining notes are on the crystal's structure and ground state.", "r²SCAN can give a metal moments that are too large, or that the real one lacks, and can choose the wrong order.", "r²SCAN's large moments on Mn made several metals' volumes over 5% too large in our tests."], "structure": {"origin_choice": 2, "cell": {"a": 3.897, "c": 23.581}, "sites": [["Mn", "8e", 0, 0.25, 0.2933], ["Pt", "8e", 0, 0.25, 0.1235], ["Pt", "8e", 0, 0.25, 0.7901]], "relaxed_in": "r²SCAN", "starting_structure": "a calculated one from the Alexandria database"}, "values": {"plasma_frequency_eV": 3.3, "rms_fermi_velocity_1e5_m_per_s": 4.3, "resistivity_times_mean_free_path_1e-16_ohm_m2": 21.7, "lowest_plasma_frequency_eV": 2.08, "highest_plasma_frequency_eV": 3.76, "resistivity_times_mean_free_path_along_best_axis_1e-16_ohm_m2": 16.6, "resistivity_times_mean_free_path_along_worst_axis_1e-16_ohm_m2": 55.3}, "ground_state": {"method": "r²SCAN", "program": "dft", "energy_above_hull_meV_per_atom": 1, "magnetic_order": "antiferromagnetic"}, "notes_on_the_results": {"notes": ["The plasma frequency is 3.76 eV in the ab plane and 2.08 along c, with a root mean square of 3.30. On their own k-mesh, these sums have 0.34 states per eV and atom at the Fermi level.", "The resistivity times λ is 16.6 × 10⁻¹⁶ Ω m² in the ab plane and 55.3 along c, with a harmonic mean of 21.7."]}, "run_times": {"this_property": ["r²SCAN single point with band energies, 14 runs (12 atoms, 675 k-points, spin-polarised): from 28 s (bands at 51 k-points) to 98 s (bands at 371 k-points) on 16 vCPUs (AMD EPYC), summing to 16 min.", "BoltzTraP2, band interpolation and Boltzmann transport, 5 runs (12 atoms, 16 bands): from 5 s (51 irreducible k-points) to 33 s (1,872 irreducible k-points) on 4 vCPUs (AMD EPYC), summing to 61 s.", "Together these used 4.3 vCPU-hours."]}}